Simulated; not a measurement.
{"formula": "Li3GdSb2", "space_group": "P-3m1", "property": "magnetocrystalline anisotropy and orbital moments", "method": {"name": "r²SCAN with spin–orbit coupling, in the projected form, by second variation, and then self-consistently", "program": "dft", "known_error": "On insulators of Gd and Eu in our tests, the results that passed our checks missed the measured anisotropy by up to 0.4 meV for each such atom. r²SCAN has no unique form for spins that can tilt. On 60 random magnets with small cells, in the DFT code but with older PAW data and coarser k-meshes, the spin–orbit part in its multicollinear form, which we trust less, differed from the projected form's by a median of 21%, and had the other sign for 6."}, "notes": ["These values belong to the calculated collinear order, which may well not be the real one, and another order would have others.", "A half-filled f shell has next to no orbital moment, so its own anisotropy is small. In our tests on gadolinium and on compounds of it and of europium, the results that passed our checks missed the measured anisotropy by up to 0.4 meV for each such atom in insulators, in r²SCAN, and by up to 1.8 in metals, in PBEsol.", "The anisotropy is for 0 K, and includes the dipolar energy. We haven't tested the orbital moments against measurements.", "The remaining notes are on the crystal's structure and ground state.", "With spin–orbit coupling a gap in r²SCAN is usually too narrow, so it needn't be nearer the real one than the gap without.", "r²SCAN can choose the wrong magnetic order, or give one to a crystal that really has none."], "caution": "The crystal's structure or ground state is in some doubt; see the notes after the results.", "structure": {"cell": {"a": 4.551, "c": 7.237}, "sites": [["Li", "1a", 0, 0, 0], ["Li", "2d", "1/3", "2/3", 0.1466], ["Gd", "1b", 0, 0, 0.5], ["Sb", "2d", "1/3", "2/3", 0.7503]], "relaxed_in": "r²SCAN", "starting_structure": "a calculated one, made by putting other elements into a structure from the Materials Project or the Crystallography Open Database and relaxing it with the learned potential PET-OMat"}, "values": {"anisotropy_constant_MJ_per_m3": 0.14, "anisotropy_energy_meV_per_magnetic_atom": 0.11, "easy_axis": "a", "hard_axis": "[0.50 1 −0.01]", "direction_is_clear_of_the_known_error": false, "orbital_moments_μB": {"spins along a": {"Gd": 0.019}, "spins along [0.02 0.05 1]": {"Gd": 0.019}}}, "ground_state": {"method": "r²SCAN", "program": "dft", "energy_above_hull_meV_per_atom": 0, "magnetic_order": "antiferromagnetic"}, "notes_on_the_results": {"notes": ["In the calculated order, spins are opposed in 2/3 of the Gd–Gd pairs at 4.55 Å. The real crystal's pattern can be another.", "Spin–orbit coupling is added to the collinear state by second variation, and then self-consistently. In r²SCAN the spin moments within atomic spheres are Gd ±7.06 μB. Without spin–orbit coupling, and on a rough k-mesh, the gap is about 0.2 eV. With the coupling, the narrowest in the self-consistent runs is 0.08 eV.", "The easiest direction comes out as a. Spins along [0.02 0.05 1] cost 0.111 meV per magnetic atom more, and along [0.50 1 −0.01], the hardest, 0.213. The barrier between the first two is K = 0.138 MJ/m³, to within about 0.047 from the k-points and their smearing. K is less than semilocal functionals can miss by for half-filled f shells, so which direction is easier isn't settled. The order has less symmetry than the crystal, and this is for the domain whose spins are reversed by the shortest step along [110] and kept by that along a.", "In meV per magnetic atom, the energy along [0.02 0.05 1] less that along a is made of +0.091 from spin–orbit coupling in second variation, −0.006 from making it self-consistent and +0.027 from the dipolar fields between the atoms (without a sample's shape). Half the change in each element's spin–orbit energy is Li +0.000, Gd +0.035, Sb +0.040. That splits what two elements cause together equally between them, and would add up to the first part if second order were exact.", "Orbital moments are means over a site's atoms, projected on orthogonalised (Löwdin) atomic orbitals, in second variation, and positive where parallel to the atom's spin.", "The dipolar part is summed over the spin density of the run without spin–orbit coupling. It leaves out each atom's field on itself, taking an atom to be all the points that lie nearest to it.", "In its projected form, r²SCAN sees the spin density only along the direction that is being tested, so a tilt of the spins away from that direction has no exchange field.", "The finest k-mesh has 576 points, with a smearing of 0.05 eV. The directions are compared by their free energies at that smearing. The PAW data and the cutoff, of 429 eV, are the defaults of the DFT code.", "The remaining notes are on the crystal's structure and ground state.", "In r²SCAN, a gap as narrow as this crystal's is often half the real one, or less."]}, "run_times": {"this_property": ["r²SCAN single point (12 atoms, 72 k-points, spin-polarised): 9 s on 16 vCPUs (Intel Xeon).", "NumPy and SciPy, dipolar sum over the spin density: 3 s on 16 vCPUs (Intel Xeon).", "r²SCAN single point with force-theorem magnetic anisotropy, continued from the converged state (12 atoms, 72 k-points, 576-point k-mesh for the non-self-consistent bands, spin-polarised): 92 s on 16 vCPUs (Intel Xeon).", "r²SCAN+SOC single point, 4 runs (12 atoms, 576 k-points, non-collinear): 2.0 to 2.4 min each on 16 vCPUs (Intel Xeon), summing to 8.9 min.", "Together these used 2.8 vCPU-hours."]}}